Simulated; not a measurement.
{"formula": "CsK2GaSb2", "space_group": "Ibam", "property": "orbital make-up of the electronic states", "method": {"name": "r²SCAN+rVV10, with Löwdin's projections of the states", "program": "our DFT code", "known_error": "In our tests on 61 crystals, our DFT code and VASP agreed within 0.05 eV on a centre and 1 point on a share nine times in ten, but another choice of orbitals often changes a share by 10 to 60% of itself, and typically moves a centre by 0.1 eV, or by 0.3 for an early metal's d and 0.7 for a metal's p."}, "notes": ["Our DFT code projects the states on free atoms' orbitals, made orthogonal by Löwdin's method, and our own script averages over energy, so counts and shares are approximate.", "A shell's centre is the mean energy of the middle 80% of its filled states, over all its element's atoms, and its marks are the means around their 10% and 90% points. Its count includes its share of the bonds, so a formally empty shell has one too.", "Energies are from the valence-band top, and states are counted down to −17 eV. A shell may have gaps between its marks, so its centre is a mean and needn't be a level. Weight in a distant band can pull a mark far out, and the centre too.", "The shares of the highest filled and the lowest empty state are means over any states that are degenerate with them. Those within 0.3 eV can differ, since a flatter band nearby can outweigh that state.", "The empty d shell of Cs isn't projected on, so the other atoms' shares take in part of that weight.", "These states are calculated without spin–orbit coupling, which would split Cs 5p and Sb 5p.", "The remaining notes are on the crystal's structure and ground state.", "Without spin–orbit coupling, a narrow gap in r²SCAN+rVV10 of a compound of Sb, Te, Hg or Tl can be too wide as well as too narrow."], "caution": "Some of these results are doubtful; see the notes after them.", "structure": {"cell": {"a": 9.43, "b": 13.773, "c": 7.333}, "sites": [["Cs", "4a", 0, 0, 0.25], ["K", "8j", 0.1734, 0.3248, 0], ["Ga", "4b", 0.5, 0, 0.25], ["Sb", "8j", 0.1682, 0.595, 0]], "relaxed_in": "r²SCAN+rVV10", "starting_structure": "a calculated one from the Open Quantum Materials Database"}, "values": {"filled_shells": {"Cs 5p": {"electrons_per_atom": 6.0, "centre_eV": -10.12, "lower_mark_eV": -10.8, "upper_mark_eV": -9.5}, "K 3p": {"electrons_per_atom": 6.0, "centre_eV": -14.74, "lower_mark_eV": -14.8, "upper_mark_eV": -14.7}, "Ga 4s": {"electrons_per_atom": 1.2, "centre_eV": -6.12, "lower_mark_eV": -9.7, "upper_mark_eV": -4.3}, "Ga 4p": {"electrons_per_atom": 2.1, "centre_eV": null, "lower_mark_eV": null, "upper_mark_eV": -0.9}, "Sb 5s": {"electrons_per_atom": 1.6, "centre_eV": -8.21, "lower_mark_eV": -9.7, "upper_mark_eV": -4.9}, "Sb 5p": {"electrons_per_atom": 4.2, "centre_eV": -1.23, "lower_mark_eV": -3.8, "upper_mark_eV": -0.2}}, "shares_within_0.3_eV_of_the_valence_band_top_percent": {"Sb 5p": 89, "Ga 4p": 1, "the rest": 9}, "shares_within_0.3_eV_of_the_conduction_band_bottom_percent": {"Sb 5p": 31, "Ga 4s": 24, "Ga 4p": 3, "Sb 5s": 2, "the rest": 41}, "shares_of_the_highest_filled_state_percent": {"Sb 5p": 93, "Ga 4p": 1, "the rest": 6}, "shares_of_the_lowest_empty_state_percent": {"Sb 5p": 27, "Ga 4s": 24, "Ga 4p": 2, "Sb 5s": 2, "the rest": 44}}, "ground_state": {"method": "r²SCAN+rVV10", "program": "our DFT code", "energy_above_hull_meV_per_atom": 43, "magnetic_order": "none"}, "notes_on_the_results": {"notes": ["Part of Ga 4p lies far down, among the s bands, which pull its lower mark down to −8.8 eV, and can pull its centre too, which comes out at −3.46 eV, so neither is given as a value.", "The highest energy at which Cs 5p holds most of the states is −9.26 eV, with no empty range between that and the next filled states. The highest energy at which K 3p holds most of the states is −14.61 eV, and the next band begins 3.40 eV above that.", "The rest of the states lies in shells that aren't named, such as most elements' outer s, or in no orbital, as between the atoms. At the conduction-band bottom it is so large that the named shells are a poor description. Most metals' empty p shells aren't projected on, so their neighbours' counts and shares take in part of that weight."]}, "run_times": {"this_property": ["Our DFT code, r²SCAN+rVV10 single point with density of states (12 atoms, 5×5×5 k-mesh, 10×10×10 k-mesh for the density of states): 35 s on 16 vCPUs (AMD EPYC)."]}}